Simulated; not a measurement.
{"formula": "Cs2NaPu3O12", "space_group": "R-3m", "property": "magnetic ground state among collinear orders", "method": {"name": "r²SCAN", "program": "dft", "known_error": "On compounds of Ce, Yb and the actinides in our tests, it told rightly whether a magnet has a net moment or is an antiferromagnet in 29 of 41, and gave moments to 30 of 43 that have no magnetic order."}, "notes": ["The moments are spins alone, and a site's is that within a sphere whose radius is about 0.4 of its atom's shortest bond.", "A label such as O1 counts that element's sites, in the structure's order.", "The values with spin–orbit coupling rest on a further run, with no atom moved and the spins started along c. All the others leave it out. A small change in an actinide's spin doesn't show that the coupling matters little.", "A partly filled 5f shell has several states in r²SCAN, and a calculation can end in one that is up to 0.1 eV per atom above the lowest, with another gap and another ranking of the magnetic orders.", "The moments on plutonium are the spins alone, without the orbital moment, which opposes the spin and is usually as large or larger. The real moments on plutonium, and their order, may be quite different, or they may vanish.", "r²SCAN puts the filled 5f levels of plutonium too high and the empty ones too low, so the real gap may be much wider than r²SCAN's, as it was by 1.5 to 2 eV in our tests of three dioxides.", "With spin–orbit coupling a gap in r²SCAN is usually too narrow, so it needn't be nearer the real one than the gap without."], "caution": "Some of these results are doubtful; see the notes after them.", "values": {"magnetic_order": "ferrimagnetic", "kind_of_order_is_decided_in_this_method": false, "net_moment_μB_per_formula_unit": 1.0, "magnetisation_T": 0.036, "site_moments_μB": {"Pu": [0.99, -1.01], "O1": [-0.01, -0.08], "O2": [0.04, -0.04]}, "with_spin_orbit": {"sizes_of_spin_moments_μB": {"Pu": 0.95}, "net_spin_moment_μB_per_formula_unit": 0.97}, "without_it_on_the_same_k_points": {"sizes_of_spin_moments_μB": {"Pu": 1.0}, "net_spin_moment_μB_per_formula_unit": 1.0}, "list_of_orders": [{"order": "the ground state's order (spins opposed in 2/3 of the Pu–Pu pairs at 3.98 Å, 2/3 at 6.41 Å and 2/3 at 6.89 Å)", "energy_meV_per_magnetic_atom": -8.8}, {"order": "spins opposed in 2/3 of the Pu–Pu pairs at 3.98 Å, 1/3 at 6.41 Å and 2/3 at 6.89 Å", "energy_meV_per_magnetic_atom": -8.8}, {"order": "spins opposed in 2/3 of the Pu–Pu pairs at 3.98 Å, 2/3 at 6.41 Å and 1/3 at 6.89 Å", "energy_meV_per_magnetic_atom": -8.5}, {"order": "spins opposed in 2/3 of the Pu–Pu pairs at 3.98 Å, 1/3 at 6.41 Å and 1/3 at 6.89 Å", "energy_meV_per_magnetic_atom": -8.5}, {"order": "parallel spins", "energy_meV_per_magnetic_atom": 0}]}, "structure": {"cell": {"a": 7.952, "c": 17.958}, "sites": [["Cs", "6c", 0, 0, 0.3826], ["Na", "3a", 0, 0, 0], ["Pu", "9d", 0.5, 0, 0.5], ["O", "18h", 0.1283, 0.8717, 0.1818], ["O", "18h", 0.1443, 0.8557, 0.9321]], "relaxed_in": "r²SCAN", "starting_structure": "a calculated one from the Alexandria database"}, "ground_state": {"method": "r²SCAN", "program": "dft", "energy_above_hull_meV_per_atom": 28}, "notes_on_the_results": {"notes": ["By their coarse meshes of k-points, the list's energies can be several meV off.", "The magnetic order is undecided, since the lowest states are too close to rank with confidence. One of them has opposed spins and no net moment, and the values are for another. Spins are opposed in 2/3 of the Pu–Pu pairs at 3.98 Å. The pairs that O bridges at over 140° are Pu–O–Pu at 3.98 Å (142°), 2/3 opposed.", "This is the lowest state found from seven collinear starts. The list's distances and energies, per Pu, are from rougher runs with fewer k-points, on the structure relaxed from parallel spins. With the full k-points, and relaxed only where that promised a gain, this state lies 8.8 meV per Pu below parallel spins. Relaxing this order promised next to no gain, so its structure is the one to which the parallel start relaxed. The list leaves out further states, from −0.1 up."]}}